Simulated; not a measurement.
{"material": "amorphous Hf₄₆La₃₉Zr₁₅ oxide", "nominal_atomic_percent": {"Hf": 16.4, "La": 13.9, "O": 64.35, "Zr": 5.35}, "how_its_cells_were_made": "The learned potential PET-MAD-S 1.6 cooled 6 melts of about 100 atoms (starting temperature 4400 to 4500 K) at 96 to 99 K/ps, with its pressure corrected to DFT's, to 45% of their starting temperature, and then to 300 K in a few ps. VASP, in r²SCAN+rVV10 without spin, then relaxed each glass's atoms and volume at 0 K. Springs kept the hot anions from pairing. So fast a quench leaves more disorder than a real glass has, and the composition may really crystallise or unmix.", "cell": "Number 2 of 6. One cell's values scatter about the glass's.", "atoms_in_the_cell": {"Hf": 17, "La": 14, "O": 65, "Zr": 5}, "structure": {"method": "A learned potential's quench, last relaxed in r²SCAN+rVV10 by our DFT code.", "cubic_cell_side_angstrom": 11.285, "positions_angstrom": {"Hf": [[3.52, 10.46, 3.99], [6.95, 9.89, 1.74], [4.76, 5.16, 3.9], [7.84, 9.92, 7.7], [9.94, 10.47, 4.79], [6.72, 9.98, 4.71], [8.45, 1.61, 0.41], [3.0, 4.29, 1.32], [3.61, 7.71, 1.35], [7.64, 6.26, 8.59], [0.67, 2.38, 7.03], [10.59, 0.65, 9.46], [2.16, 4.89, 6.35], [7.14, 6.75, 5.0], [1.51, 10.59, 6.89], [5.77, 8.29, 10.32], [5.84, 0.32, 9.57]], "La": [[10.32, 4.22, 1.91], [11.26, 10.72, 1.42], [6.81, 5.09, 0.66], [8.18, 2.03, 3.86], [4.34, 1.82, 6.15], [4.83, 1.42, 1.64], [1.16, 8.02, 4.13], [4.5, 8.33, 6.96], [3.46, 5.96, 9.48], [10.06, 4.96, 5.84], [1.41, 1.98, 3.59], [2.86, 2.03, 9.78], [7.48, 2.74, 7.93], [11.08, 7.7, 7.94]], "O": [[9.18, 6.93, 4.58], [6.96, 10.02, 10.86], [1.36, 9.25, 8.44], [9.86, 3.01, 7.32], [4.99, 10.58, 5.62], [2.02, 8.77, 0.47], [1.7, 10.87, 3.1], [9.4, 2.35, 9.96], [2.9, 11.22, 8.27], [3.64, 4.08, 5.12], [5.45, 10.52, 3.09], [0.63, 4.56, 7.75], [3.81, 8.45, 9.62], [4.83, 3.81, 2.17], [11.19, 6.9, 2.13], [2.65, 3.11, 7.47], [1.18, 6.7, 9.45], [2.41, 6.14, 0.48], [9.49, 11.14, 11.08], [5.97, 9.68, 8.57], [1.91, 1.04, 5.86], [8.27, 10.75, 5.96], [11.24, 0.5, 7.52], [6.58, 1.73, 10.75], [10.7, 8.38, 10.69], [0.78, 3.52, 5.37], [8.75, 9.03, 1.28], [10.26, 1.66, 1.61], [9.52, 3.76, 4.03], [1.35, 4.06, 2.4], [11.22, 9.4, 5.98], [10.96, 4.99, 11.0], [5.71, 6.93, 8.63], [3.28, 8.66, 3.08], [10.57, 9.26, 3.3], [6.68, 2.3, 5.69], [4.09, 0.02, 10.69], [8.22, 10.7, 3.54], [6.73, 5.29, 3.69], [0.92, 0.01, 10.51], [9.66, 5.72, 8.41], [7.19, 0.61, 1.67], [0.81, 6.35, 5.68], [0.57, 2.38, 9.19], [2.63, 9.44, 5.59], [7.57, 7.34, 10.54], [7.14, 8.35, 3.43], [7.37, 4.57, 9.6], [7.59, 5.62, 6.63], [9.61, 10.21, 8.77], [6.89, 8.56, 6.18], [4.98, 6.61, 0.08], [10.52, 0.95, 4.43], [3.62, 4.0, 10.66], [5.08, 6.78, 5.1], [5.12, 1.77, 8.41], [8.66, 6.03, 1.62], [3.57, 6.07, 2.64], [5.25, 8.89, 1.0], [7.56, 0.49, 8.45], [2.77, 2.22, 1.09], [8.58, 8.13, 8.4], [3.77, 1.23, 3.77], [8.06, 3.24, 1.5], [3.18, 6.33, 7.19]], "Zr": [[8.91, 9.08, 10.45], [10.56, 4.1, 9.22], [2.5, 9.94, 9.98], [0.58, 6.86, 0.06], [9.29, 7.57, 2.63]]}}, "density": {"method": "The volume that VASP's r²SCAN+rVV10 gave after the learned potential's quench.", "known_error": "It was 4% from the measured density (root mean square) in 45 oxide glasses and dense films.", "g_per_cm3": 7.48}, "thermal_conductivity": {"method": "Calculated by the harmonic theory of Allen and Feldman, in r²SCAN+rVV10 without spin, by our plane-wave PAW DFT code. That relaxed the cell's atoms again at its volume, to 0.003 eV/Å, and found its force constants by perturbation theory, at 500 eV and Γ. They were interpolated to 4×4×4 wavevectors, with the long-ranged forces of the Born charges. A mode's diffusivity sums its couplings to the others by the heat flux, and we gave that sum's delta function a Gaussian's standard deviation of 0.98 meV, which is four spacings of the lower half of the modes. The modes have Bose–Einstein statistics, and the structure is frozen at every temperature. Anharmonicity, the long free paths of sound waves, any electrons' heat and a film's interfaces are left out.", "known_error": "It usually reads low, and it failed its check on films. For about 55 bulk oxide glasses at room temperature, it gave a median 0.8 of the measured value, and 0.65 to 1.1 for eight in ten. About a quarter of those were measured as diffusivities, which we multiplied by our own heat capacities. For 19 oxide and nitride films the median was 0.8 too, but that range was 0.5 to 1.6, and it predicted the changes between one laboratory's films no better than assuming none. In–Zn and In–Ga–Zn oxides read 0.45 to 0.75, and no oxide of Hf or Zr could be checked. Other temperatures are nearly unchecked, and the cold values can be much lower still, as Si₃N₄'s was at 100 K.", "at_300_k_w_per_m_k": 0.741, "along_x_y_and_z_at_300_k_w_per_m_k": [0.733, 0.746, 0.745], "by_temperature_w_per_m_k": {"100 K": 0.393, "150 K": 0.529, "200 K": 0.626, "250 K": 0.694, "300 K": 0.741, "400 K": 0.798, "500 K": 0.829, "600 K": 0.847}}, "dielectric_response": {"method": "Perturbation theory in r²SCAN+rVV10 by our DFT code, on a shifted 2×2×2 mesh, with the ions' part from the harmonic modes at Γ. One soft mode can dominate that part in a cell.", "known_error": "These weren't themselves checked against measurements. In 356 oxide cells both constants were a median 2% above those of a method in VASP, whose static constant erred by about 25% against measured oxides. That one was 1.6 to 1.8 times too high for five of nine films with much La or Zr, and only 0.4 to 0.6 of the four highest measured constants, those of Nb₂O₅, SrTa₂O₆, LaLuO₃ and a bismuth borate.", "electronic_dielectric_constant": 4.27, "static_dielectric_constant": 22.7, "mean_born_charges_e": {"Hf": 4.71, "La": 4.24, "O": -2.54, "Zr": 5.08}}, "run_times": ["r²SCAN+rVV10 relaxation, perturbation theory with a field and Allen–Feldman sums in our DFT code (101 atoms): 843 s on 16 vCPUs (AMD EPYC)."]}